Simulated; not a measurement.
{"fragment": "Ru(CH3C(CH2)CH3)Cl3", "formula": "RuC4H8Cl3", "face": "RuAl(100)", "about": "Part of a network of reactions for the thermal atomic layer deposition of RuAl on itself. The slab was cut from the crystal at rev-vdW-DF2's lattice (a = 2.993 Å), and is 8.8 Å thick, with its lowest 57% of atoms held and Al outermost. In rev-vdW-DF2 it had the lowest surface energy of 8 endings of 5 low-index faces that aren't polar, each in its smallest cell, at chemical potentials midway between those of the film's equilibria with its two neighbouring solids. In rev-vdW-DF2's tests of this slab with Cl, CO and an adatom, a finer k-mesh than the energies' moved an energy of adsorption by up to 0.02 eV (0.9%), a wider cell (where the site was the same) by 0.02 eV (0.9%), and more held layers by 0.02 eV (1.2%), where the percentages are of those energies' mean size.", "method": "Plane-wave PAW DFT. rev-vdW-DF2 made the structures and vibrations, from starts that learned potentials proposed, and r²SCAN+rVV10, optB88-vdW and RPBE are single points on those structures. optB88-vdW is close kin to rev-vdW-DF2, so their agreement shows little, and RPBE has no dispersion, so it binds large fragments too weakly. A star marks what is adsorbed. Each fragment is alone in its cell on a clean face, where a film that grows is crowded and rough. Energies are electronic, with no zero-point energy unless they say so. The slab is Al48Ru36, with its lowest 48 atoms held, in a cell of 1.07 nm² by 27.5 Å, with a dipole correction. Its k-mesh is 2×2 shifted for structures and 3×3 for energies, which are extrapolated from a Gaussian smearing of 0.2 eV. Each energy had a search for lower electronic states. rev-vdW-DF2's also tested for a magnet, and the other methods have spin only where it found one. Free molecules and solids were relaxed in rev-vdW-DF2 too, in cells and meshes of their own, and each method has one cutoff for them and the slab. Atoms count as bonded within 1.22 times the sum of their covalent radii plus 0.1 Å, and hollows of different stacking aren't told apart. Wavenumbers are with the slab held still, so by the reduced mass the stretch of a bond to one of its atoms is too low, by up to about half where that atom is much the lighter.", "search": "The learned potential PET-MAD relaxed 112 starts, which were made by docking it at random sites. It then tried 96 changes to the lowest. Another learned potential relaxed 144 more starts. DFT relaxed 2 of the proposed structures.", "known_errors": ["Against 9 binding energies of H, O and small molecules on Ru, Rh and Ir, derived from measurements, the mean absolute error was 0.33 eV (29% of the mean size) in rev-vdW-DF2, 0.49 (43%) in r²SCAN+rVV10, 0.33 (29%) in optB88-vdW and 0.29 (25%) in RPBE. In rev-vdW-DF2, all of them were too strong. RPBE's error is mostly that of NH₃ and two alkanes, which it binds too weakly or not at all. In rev-vdW-DF2, 7 differences between them of over 0.2 eV (0.61 on average) were 25% off, and 100% had the right sign. So rev-vdW-DF2 missed our pass mark (0.2 eV and 25%, with differences under 50% off and 85% right in sign). Trends between faces are barely tested. No measured case had a halogen, a precursor or a large ligand, or was on Mo or a compound.", "In all 26 whole reactions that were checked against tabulated enthalpies (of metal halides, carbonyls and RuO₄), all four methods put the way from the gaseous precursor to the film too far uphill, by a mean 1.6 to 1.9 eV a molecule (47% to 57% of the mean size). Their spread doesn't show this error, and how it's shared among the steps is unknown.", "A random 75 early fragments were searched again, about three times as hard and from another seed. In rev-vdW-DF2 that found a state over 0.1 eV lower (3% of a mean formation energy) in 6 of them, by at most 0.8 eV. The larger ones among them had had about 50 to 65 starts on PET-MAD, where later ones have 112."], "first_starts_that_became_something_else_on_PET-MAD": {"Ru(CH3C(CH2)CH3)Cl* + 2 Cl*": 1, "Ru(CH3C(CH)CH3)Cl3* + H*": 1}, "formation_energy_eV": {"reaction": "Ru(solid) + 4 CH4(g) + 3 HCl(g) → Ru(CH3C(CH2)CH3)Cl3* + 5.5 H2(g)", "rev-vdW-DF2": -1.49, "r²SCAN+rVV10": -1.3, "optB88-vdW": -1.89, "RPBE": 0.64, "range": "2.53 eV, 190% of their mean size (0.59 eV without RPBE)", "signs": "differ, but only by RPBE's"}, "in_rev-vdW-DF2": {"bonded": "Ru to 4 Al; Cl to 1 Al (×3)", "bonds_to_the_slab_Å": {"Ru1–Al(s)": [2.45, 2.83, 2.86, 3.12], "Cl14–Al(s)": [2.25], "Cl15–Al(s)": [2.26], "Cl16–Al(s)": [2.26]}, "own_bonds_Å": {"Ru1–C2": 2.11, "Ru1–C5": 2.23, "C2–C5": 1.44, "C5–C6": 1.52, "C5–C10": 1.52, "Ru1–Cl14": 2.67, "Ru1–Cl15": 2.44, "Ru1–Cl16": 2.44}, "bader_charge_e": -2.61, "bader_charges_e": {"Ru1": -0.12, "C2": -0.13, "C5": -0.08, "C6": 0.02, "C10": 0.02, "Cl14": -0.79, "Cl15": -0.73, "Cl16": -0.73}, "work_function_eV": {"clean": 3.36, "with_it": 4.34}, "largest_move_of_a_slab_atom_Å": 0.21, "poses_and_their_eV_above_it_on_the_structures_mesh": [["Ru to 4 Al; Cl to 1 Al (×3)", 0.0], ["Ru to 4 Al; Cl to 1 Al (×3)", 0.15]], "structure_Å": "Ru1 0.00 0.00 2.04; C2 0.14 -0.67 4.03; H3 0.99 -0.21 4.56; H4 -0.81 -0.57 4.56; C5 0.38 -1.84 3.23; C6 -0.67 -2.94 3.25; H7 -0.53 -3.65 2.40; H8 -0.54 -3.55 4.17; H9 -1.69 -2.57 3.23; C10 1.78 -2.44 3.24; H11 1.91 -3.15 2.40; H12 1.91 -3.05 4.16; H13 2.57 -1.69 3.20; Cl14 -0.54 2.58 2.46; Cl15 2.30 0.73 2.39; Cl16 -2.41 -0.24 2.38; Al(s) -2.14 0.00 0.15; Al(s) 0.31 -1.61 0.21; Al(s) 1.95 0.82 0.15; Al(s) -0.52 2.48 0.21"}, "run_times": ["a search for a fragment's poses with the learned potential PET-MAD (100 atoms): 627 s on 16 vCPUs (AMD EPYC).", "relaxations with a learned potential, and not DFT (100 atoms): 30 s on one shared H100.", "rev-vdW-DF2 relaxation of a slab, 3 runs (84 to 100 atoms): 28 to 211 s each on 16 vCPUs (AMD EPYC).", "rev-vdW-DF2 single point on a slab, with a search for lower electronic states, 3 runs (84 to 100 atoms): 16 to 269 s each on 16 vCPUs (AMD EPYC).", "r²SCAN+rVV10 single point on a slab, with a search for lower electronic states, 2 runs (84 to 100 atoms): 105 to 288 s each on 16 vCPUs (AMD EPYC, Intel Xeon).", "optB88-vdW single point on a slab, with a search for lower electronic states, 2 runs (84 to 100 atoms): 30 to 112 s each on 16 vCPUs (AMD EPYC, Intel Xeon).", "RPBE single point on a slab, with a search for lower electronic states, 2 runs (84 to 100 atoms): 25 to 35 s each on 16 vCPUs (AMD EPYC).", "rev-vdW-DF2 force constants of an adsorbate by finite differences in the DFT code, 3 runs (100 atoms): 1,224 to 1,508 s each on 16 vCPUs (Intel Xeon)."]}